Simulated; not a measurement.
{"formula": "Ba3Ag9Au2", "space_group": "Immm", "property": "plasma frequency and Fermi velocity", "method": {"name": "r²SCAN", "program": "The DFT code and BoltzTraP2 26.3.1", "known_error": "In our tests on 28 metals, its plasma frequencies missed the measured ones by 13% in the median and were mostly too high, most of all in the magnets Fe and FeSn, at 1.7 and 2.6 times the measured."}, "notes": ["BoltzTraP2 interpolated the bands from 818 irreducible k-points. The sums over the Fermi surface are at 300 K, without spin–orbit coupling. The plasma frequency is Drude's, unscreened. All electrons are taken to have one mean free path λ, which isn't calculated. Correlations that make electrons heavier are left out."], "structure": {"cell": {"a": 4.767, "b": 10.143, "c": 14}, "sites": [["Ba", "2a", 0, 0, 0], ["Ba", "4i", 0, 0, 0.3178], ["Ag", "2d", 0.5, 0, 0.5], ["Ag", "8l", 0, 0.2763, 0.1197], ["Ag", "8l", 0, 0.3542, 0.319], ["Au", "4h", 0, 0.2282, 0.5]], "relaxed_in": "r²SCAN", "starting_structure": "a calculated one from the Alexandria database"}, "values": {"plasma_frequency_eV": 3.96, "rms_fermi_velocity_1e5_m_per_s": 6.78, "resistivity_times_mean_free_path_1e-16_ohm_m2": 22.4, "lowest_plasma_frequency_eV": 3.63, "highest_plasma_frequency_eV": 4.42, "resistivity_times_mean_free_path_along_best_axis_1e-16_ohm_m2": 18.7, "resistivity_times_mean_free_path_along_worst_axis_1e-16_ohm_m2": 26.3}, "ground_state": {"method": "r²SCAN", "program": "dft", "energy_above_hull_meV_per_atom": 61, "magnetic_order": "none"}, "notes_on_the_results": {"notes": ["The plasma frequency is 4.42 eV along a, 3.77 along c and 3.63 along b, with a root mean square of 3.96. On their own k-mesh, these sums have 0.31 states per eV and atom at the Fermi level.", "The resistivity times λ is 18.7 × 10⁻¹⁶ Ω m² along a, 23.6 along c and 26.3 along b, with a harmonic mean of 22.4."]}, "run_times": {"this_property": ["r²SCAN single point with band energies, 8 runs (14 atoms, 135 k-points): from 23 s (bands at 54 k-points) to 90 s (bands at 320 k-points) on 16 vCPUs (Intel Xeon), summing to 8.1 min.", "BoltzTraP2, band interpolation and Boltzmann transport, 4 runs (14 atoms): from 5 s (7 bands, 54 irreducible k-points) to 9 s (7 bands, 818 irreducible k-points) on 4 vCPUs (AMD EPYC), summing to 26 s.", "Together these used 2.2 vCPU-hours."]}}